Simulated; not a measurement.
{"formula": "ZnFe2(PO4)2", "space_group": "C2/c", "property": "refractive index and optical absorption", "method": {"name": "r²SCAN+U by independent particles, moved to HSE06's gap, without excitons, local fields, phonons or spin–orbit coupling", "program": "dft", "known_error": "We have no test on magnets, and in our tests on 54 other crystals with direct gaps over 1.2 eV, it missed the refractive index measured below the gap by 3% on average."}, "notes": ["In a magnet one shift for all transitions is crude, and those within an ion's own shell, which colour many such crystals, are missing.", "The onsets share the error of HSE06's gap. In our tests on 44 magnetic insulators of 3d metals, HSE06 missed the measured gap, mostly an edge of absorption, by 0.7 eV on average, and was usually too wide.", "The remaining notes are on the crystal's structure and ground state.", "In our tests on oxides, the gap in r²SCAN with a U missed measured ones by 0.5 eV on average, and was about as often too wide as too narrow.", "r²SCAN+U can choose the wrong magnetic order, or give one to a crystal that really has none."], "values": {"refractive_index_at_long_wavelengths": 1.76, "electronic_permittivity": 3.11, "refractive_index_at_589_nm": 1.79, "birefringence_at_long_wavelengths": 0.005, "birefringence_at_589_nm": 0.007, "abbe_number": 46, "onset_of_direct_absorption_at_1_per_μm_eV": 3.96, "onset_above_band_gap_eV": 0.69, "onset_of_direct_absorption_at_10_per_μm_eV": 6.06, "direct_absorption_at_589_nm_per_μm": 0, "efficiency_of_an_ideal_solar_cell_0.5_μm_thick_by_direct_absorption_percent": 0.2}, "structure": {"cell": {"a": 16.097, "b": 4.821, "c": 17.032, "beta": 117.88}, "sites": [["Zn", "8f", 0.2383, 0.0714, 0.1621], ["Fe", "4a", 0, 0, 0], ["Fe", "4e", 0, 0.6913, 0.25], ["Fe", "8f", 0.1245, 0.4447, 0.9609], ["P", "8f", 0.1008, 0.4753, 0.6345], ["P", "8f", 0.1604, 0.0566, 0.3811], ["O", "8f", 0.0126, 0.4806, 0.6485], ["O", "8f", 0.0748, 0.3409, 0.0519], ["O", "8f", 0.1062, 0.0504, 0.7864], ["O", "8f", 0.1098, 0.0071, 0.4378], ["O", "8f", 0.1199, 0.1792, 0.6129], ["O", "8f", 0.1784, 0.3746, 0.3821], ["O", "8f", 0.1883, 0.403, 0.2133], ["O", "8f", 0.2444, 0.3996, 0.077]], "relaxed_in": "r²SCAN+U (U = 2.5 eV on Fe)", "starting_structure": "a calculated one from the Materials Project"}, "ground_state": {"method": "r²SCAN+U", "program": "dft", "energy_above_hull_meV_per_atom": 37, "magnetic_order": "antiferromagnetic"}, "notes_on_the_results": {"notes": ["Every transition is moved up by 0.66 eV, which makes the least direct gap 3.27 eV, as in HSE06. That is also its band gap, to within 0.02 eV.", "The transition across r²SCAN+U's least direct gap is forbidden or nearly so: its Kane energy 2|p|²/m is under 0.01 eV. The first transition at that point whose mean Kane energy is 1 eV or more lies 3.04 eV higher.", "Direct absorption that is under 1 per μm, but can still matter in a thick piece, begins at the least direct gap of 3.27 eV.", "Some polarisation reaches 1 per μm at 3.78 eV, and at 4.29 eV all of them do, a spread of 0.50 eV. The first polarisation lies at 58° from c and the last at 48° from c, 16° apart. In between, the strongest absorption falls back to 0.67 per μm, at 3.84 eV.", "Up to 10 eV, the mean ε₂, smoothed by 0.1 eV, has a peak of 0.22 at 4.0 eV.", "The remaining notes are on the crystal's structure and ground state.", "The crystal's relaxation began in space group C2 with 52 atoms in the primitive cell, and ended within 0.03 Å of the higher symmetry of space group C2/c."]}, "run_times": {"this_property": ["HSE06 single point (104 atoms, 4 k-points, spin-polarised): 3.0 min on 32 vCPUs (AMD EPYC).", "r²SCAN+U single point with independent-particle optics (104 atoms, 50 k-points, 757 bands, k·p interpolation between the k-points, spin-polarised): 13 min on 32 vCPUs (AMD EPYC).", "r²SCAN+U single point with independent-particle optics (104 atoms, 50 k-points, 1 k-point for the optics, 230 empty bands, spin-polarised): 30 min on 32 vCPUs (AMD EPYC).", "Together these used 24 vCPU-hours."]}}